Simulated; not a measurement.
{"formula": "PbTe", "space_group": "Fm-3m", "property": "point defect", "of": {"defect": "N on Te's site"}, "method": {"name": "r²SCAN+rVV10 supercell at one k-point, searched from several starting structures in PBEsol, corrected for its size, and set against HSE06's band edges, with the energies of the states that are stable or nearly so from a larger supercell of 128 atoms", "program": "VASP 6.6.1, with our DFT code for the band edges and the permittivity, and pydefect 0.10.1 for the correction", "known_error": "Twenty-four acceptors' levels were 0.26 eV from measured ones on average, and mostly too deep; formation energies were 0.5 eV off for Schottky and Frenkel pairs, nearly all in halides, and a like calculation of neutral oxygen vacancies was 0.8 eV off; those tests had no larger supercell, with which 21 acceptors' error fell from 0.22 to 0.16 eV."}, "notes": ["Charges from +3 to −1 were calculated, in a supercell of 54 atoms whose images lie 13.8 Å apart. There, at one mean-value k-point, away from Γ, VASP relaxed 15 defect structures with PBEsol, and then, with r²SCAN+rVV10, the best at each charge that the defect held. A relaxation stops, often at its first step in the second functional, once it is predicted to gain under 4 meV more in the first or 8 meV in the second, and that gain is counted. One that runs out of steps may have up to 50 meV left. The size correction (after Kumagai and Oba) uses a static permittivity of over 200.", "N₂ is taken as no richer than at 1000 K and 1 bar, and all else is at 0 K.", "Only the nearest neighbours are listed, so longer bonds may be left out.", "The remaining notes are on the crystal's structure and ground state.", "The ground state's two gaps alone don't show whether spin–orbit coupling has inverted the bands.", "Without spin–orbit coupling, the gap in r²SCAN+rVV10 of a compound of Pb, Bi or Po can be far wider than the real one, as it is in PbTe and Bi₂Te₃.", "With spin–orbit coupling a gap in r²SCAN+rVV10 is usually too narrow, unless the bands are inverted, so it needn't be nearer the real one than the gap without."], "caution": "Some of these results are doubtful; see the notes after them.", "structure": {"cell": {"a": 6.492}, "sites": [["Pb", "4a", 0, 0, 0], ["Te", "4b", 0.5, 0.5, 0.5]], "relaxed_in": "r²SCAN+rVV10", "starting_structure": "a measured one from the Crystallography Open Database"}, "values": {"host_band_gap_eV": 1.15, "stable_charges": [0, -1], "transition_levels": [{"charges": "0/-1", "above_valence_band_eV": 0.0, "below_conduction_band_eV": 1.15, "kind": "shallow acceptor"}], "formation_energy_with_fermi_level_at_valence_band_top_eV": {"+1": 4.2, "0": 3.87, "-1": 3.87}, "formation_energy_with_fermi_level_in_mid_gap_eV": 3.3, "growth_for_these_energies": {"favours_the_defect": "most", "chemical_potentials_from_elements_at_0_K_eV": {"N": -1.03, "Te": -0.98}, "in_equilibrium_with": ["N₂ gas at 1000 K and 1 bar", "elemental Pb"]}}, "ground_state": {"method": "r²SCAN+rVV10", "program": "our DFT code", "energy_above_hull_meV_per_atom": 0, "magnetic_order": "none"}, "notes_on_the_results": {"notes": ["Aligned by the mean electrostatic potential, HSE06's valence-band top lies 0.13 eV below r²SCAN+rVV10's, and its conduction-band bottom level with r²SCAN+rVV10's, whose gap is 1.02 eV with the supercell's settings. These values leave out spin–orbit coupling, which narrows the ground state's gap by 0.93 eV. Unless it is said below, a deep level stays put while those edges move, so its depth changes by that edge's shift.", "With r²SCAN+rVV10, VASP also relaxed the states that are stable or nearly so in a larger supercell, of 128 atoms whose images lie 18.4 Å apart, and corrected them likewise. That changed their energies by +0.03 eV at +3, +0.09 eV at +2, +0.04 eV at +1, +0.24 eV at 0 and −0.09 eV at −1. The results include those changes, while the structures and any other state's energy are the first cell's. Counting from the valence-band top, the first cell alone gave (+2/−1) at 0.04 eV.", "The level (0/−1) is shallow: no deeper state of its hole was found by a search that began in PBEsol, and a hydrogen-like model with a calculated band mass of 0.15 free-electron masses binds it by under 0.01 eV.", "At a charge of −1, it has 6 Pb at 2.60 to 2.77 Å, where Te had 6 Pb at 3.25 Å.", "At a charge of +1 it or the atoms near it can rearrange, but the best such structure that was found misses being stable by 0.32 eV where it comes nearest: it has 1 Te at 2.06 Å and 2 Pb at 2.24 to 2.30 Å, where Te had 6 Pb at 3.25 Å (of which 4 Pb are now 4.25 to 5.98 Å away), and lies 2.8 Å off the site.", "With the Fermi level at the valence-band top, the formation energy is 3.91 eV at a charge of +3 and 3.94 eV at +2. By these runs those charges are never stable, and in a larger cell the defect may not keep them."]}, "run_times": {"this_property": ["Our DFT code, r²SCAN single point, 2 runs (2 atoms): 3 s (8×8×8 k-mesh) and 6 s (5×5×5 k-mesh) on 4 vCPUs (Intel Xeon).", "Our DFT code, r²SCAN single point with band energies, 3 runs (2 atoms): from 3 s (5×5×5 k-mesh, bands at 47 k-points) to 5 s (5×5×5 k-mesh, bands at 13 k-points) on 4 vCPUs, summing to 12 s.", "Our DFT code, HSE06 single point with band energies (2 atoms, 6×6×6 k-mesh, bands at 1 k-point): 8 s on 16 vCPUs (AMD EPYC).", "Our DFT code, r²SCAN DFPT Γ-point phonons, permittivity and Born charges with their ground state (2 atoms, 7×7×7 k-mesh, 11×11×11 k-mesh for the density and further k-points of its own for the field's response): 38 s on 4 vCPUs (AMD EPYC).", "Our DFT code, r²SCAN DFPT Γ-point phonons with their ground state (2 atoms, 11×11×11 k-mesh): 12 s on 4 vCPUs (AMD EPYC).", "pydefect, finite-size charge corrections, 20 runs: 2 to 3 s each on 4 vCPUs, summing to 41 s.", "Its runs, timed or not, include those on the perfect crystal, and any on an element, but not those behind its hull of competing phases."]}}